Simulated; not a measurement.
{"formula": "Ba2AlNbO6", "space_group": "Fm-3m", "property": "point defect", "of": {"defect": "Ti on Nb's site"}, "method": {"name": "HSE06 supercell at one k-point, with the atoms held where r²SCAN left them after a search in PBEsol, and corrected for its size", "program": "VASP 6.6.1, with our DFT code for the band gap and the permittivities, and pydefect 0.10.1 for the correction", "known_error": "Only two deep acceptors' levels were checked, which were 0.06 and 0.13 eV deeper than measured; it binds localised holes less deeply than our study in r²SCAN, by up to 2 eV in the widest gaps."}, "notes": ["VASP then ran HSE06 on five of the defect's structures and on the perfect cell, with the atoms held. Those are the states that were stable in r²SCAN or might become so, with any other spin that lay lowest in PBEsol but that neither of the two could hold, and the hybrid hasn't tested any other charge. The valence-band top is the perfect cell's highest level, moved by r²SCAN's step from its k-point to the true top, and the gap of 4.5 eV is HSE06's by our DFT code.", "This Ti has no valence electron left to give once the defect's charge is −1, so at +1 the further holes are on the host's atoms. Only the nearest neighbours are listed, so longer bonds may be left out.", "In such a compound of Nb, HSE06's gap may be too wide as well as too narrow, and the levels' depths err with it.", "The remaining notes are on the crystal's structure and ground state.", "In a wide-gap oxide of Ti, V, Nb, Ta, Mo or W, the gap in r²SCAN is typically 0 to 15% below the measured edge of absorption, by our tests."], "caution": "Some of these results are doubtful; see the notes after them.", "structure": {"cell": {"a": 7.976}, "sites": [["Ba", "8c", 0.25, 0.25, 0.25], ["Al", "4a", 0, 0, 0], ["Nb", "4b", 0.5, 0.5, 0.5], ["O", "24e", 0.2476, 0, 0]], "relaxed_in": "r²SCAN", "starting_structure": "a calculated one from the Alexandria database"}, "values": {"host_band_gap_eV": 4.49, "stable_charges": null, "transition_levels": [{"charges": "+2/+1", "above_valence_band_eV": null, "below_conduction_band_eV": null}, {"charges": "+1/-1", "above_valence_band_eV": 0.66, "below_conduction_band_eV": 3.83}]}, "ground_state": {"method": "r²SCAN", "program": "our DFT code", "energy_above_hull_meV_per_atom": 10, "magnetic_order": "none"}, "notes_on_the_results": {"notes": ["Charges from +3 to −1 were calculated, in a supercell of 60 atoms whose images lie 9.8 Å apart. There, at one mean-value k-point, away from Γ, VASP relaxed 16 defect structures with PBEsol, and then, with r²SCAN, the best at each charge that the defect held. A relaxation stops, often at its first step in the second functional, once it is predicted to gain under 4 meV more in the first or 8 meV in the second, and that gain is counted. One that runs out of steps may have up to 50 meV left. The size correction (after Kumagai and Oba) uses a static permittivity of 28.", "A carrier is widely spread in the hybrid. In so small a cell its exchange with itself and the size correction then make its level too deep, so that isn't settled.", "As the Fermi level rises through the gap, the defect's charge seems to go from +2 to +1, then −1. (+2/+1) isn't settled, and came out 0.01 eV above the valence-band top and 4.48 eV below the conduction-band bottom. (+1/−1) lies 0.66 eV above the valence-band top and 3.83 eV below the conduction-band bottom. It takes more than one electron at once, but there the charge 0 lies 0.00 eV higher, so near that a negative U isn't shown.", "Counting from the valence-band top, the study from r²SCAN's energies, in the same gap, has (+1/0) unsettled at 0.21 eV; (0/−1) at 0.87 eV. That study's energy at a charge of 0 isn't plain r²SCAN's, whose self-interaction tends to spread a carrier. The trapped hole's energy is taken from its orbital, as calculated in the same structure without that carrier.", "At a charge of −1, it has 6 O at 2.02 Å, where Nb had 6 O at 2.01 Å. At a charge of +1, it has 6 O at 1.84 to 2.04 Å, where Nb had 6 O at 2.01 Å, and lies 0.4 Å off the site, and one O atom has moved 0.8 Å off its site, and two O have formed a bond of 1.54 Å. At a charge of +2, with one unpaired electron and 35% of the atoms' spin on one O, it has 6 O at 1.83 to 2.05 Å, where Nb had 6 O at 2.01 Å, and lies 0.4 Å off the site, and one O atom has moved 0.8 Å off its site, and two O have formed a bond of 1.51 Å.", "At a charge of +2, HSE06 leaves a force of 1.8 eV/Å, net of any in the perfect cell, on an atom, so that state might gain up to some tenths of an eV by relaxing. At a charge of +2 a carrier has a wide orbital, which in so small a cell gains up to 0.17 eV too much by exchange with itself, so it may be bound that much less. With self-interaction taken out, the study in r²SCAN traps a hole 0.87 eV from the valence-band top, at a charge of 0. Methods can differ by half an eV or more on such a carrier, even on one structure.", "Where Ti has a partly filled d or f shell, its levels are less sure, since its structures and spins come from semilocal functionals, and a hybrid too can misplace such a shell. That near the valence-band top, and at so high a charge, (+2/+1) may not lie in the gap at all, given the error of the correction for the cell's size."]}, "run_times": {"this_property": ["Our DFT code, r²SCAN single point (10 atoms, 4×4×4 k-mesh): 4 s on 4 vCPUs (AMD EPYC).", "Our DFT code, HSE06 single point (10 atoms, 4×4×4 k-mesh): 10 s on 16 vCPUs (AMD EPYC).", "Our DFT code, r²SCAN single point with band energies (10 atoms, 5×5×5 k-mesh, bands at 4 k-points): 6 s on 4 vCPUs (AMD EPYC).", "Our DFT code, r²SCAN DFPT Γ-point phonons, permittivity and Born charges with their ground state (10 atoms, 4×4×4 k-mesh, further k-points of its own for the field's response): 22 s on 4 vCPUs (AMD EPYC).", "pydefect, finite-size charge corrections, 23 runs: 2 to 4 s each on 4 vCPUs, summing to 51 s.", "Its runs, timed or not, include those on the perfect crystal, and the semilocal search for the defect's structures."]}}